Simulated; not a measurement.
{"material": "amorphous SiO₂/largely crystalline HfO₂ with an oxide layer of 75% Sn and 25% Na", "family": "dipole layers between amorphous silica and largely crystalline hafnia", "design": {"dopant": "Na", "codopant": "Sn", "share": 75}, "added_cations_1e14_per_cm2": {"Na": 1.81, "Sn": 5.44}, "method": "Learned potentials made this structure. NEP89 quenched the two films, and PET-MAD relaxed them, and then, with every mass set to 25 u, melted the middle of the stack at 5000 K, held it at 3200 K for 4.5 ps, cooled it to 1400 K in 9 ps and then to 100 K, and relaxed it. r²SCAN at 500 eV (PAW, Γ point, dipole correction) then relaxed it for up to 12 steps, towards 0.12 eV/Å. Atoms tagged 0 stayed where the potentials put them, and those tagged 2 moved as one body. The undoped stacks' and crystalline oxides' values were calculated beforehand in the DFT code, with the same PAW files. A threshold shift is the vacuum step of a blank, which is the same stack with a layer of HfO₂, less this stack's.", "check_against_measurements": "This method missed its check: for six elements, differences between mean shifts were 0.32 V off, where 0.25 was allowed and predicting no change gives 0.44. That supports a large change's direction, and not its size. The other quantities are unchecked. No measured shift was compared for Na. No measured shift was compared for Sn.", "limits": "There is no silicon channel, gate metal or fixed charge, and the layer was put at the interface by hand. The potentials have no explicit long-range electrostatics. PET-MAD's energies favour large dipoles more than r²SCAN's do, so it probably exaggerates differences between layers. The slab's free faces can set its gap. The melt's height is fixed by an assumed volume for each oxide, which the added thickness mostly repeats.", "note": "This is one small glass. Its step scatters from glass to glass by 0.6 to 1.2 V, depending on the layer, so only the mean of many is a prediction. A state's shares are as the DFT code divides it among the atoms, and another division would give other shares.", "zero_of_the_shifts": "The blank only adds HfO₂ to HfO₂, which should shift nothing, yet its vacuum step lies 0.26 ± 0.05 V from that of the stack with no layer, for an unknown cause. So the zero of these shifts is unsure by about that much, and those from the blank were mostly more negative than the measured ones.", "threshold_shift_of_all_cells_V": {"mean": -0.454, "standard_error": 0.077, "cells": 123, "mean_from_the_stack_with_no_layer": -0.196}, "left_out_of_the_mean_because": "the gap was under 0.2 eV", "r2SCAN": {"vacuum_step_hafnia_less_silica_eV": -0.716, "slab_gap_eV": 0.037, "highest_filled_state_shares": {"Si": 0.0, "O": 0.96, "Hf": 0.03, "Sn": 0.0, "Na": 0.0}, "lowest_empty_state_shares": {"Si": 0.0, "O": 0.96, "Hf": 0.03, "Sn": 0.01, "Na": 0.0}, "threshold_shift_V": -0.702, "largest_force_left_eV_per_angstrom": 0.096, "dopants": {"Na": {"effective_coordination_number": 3.93, "oxygen_bond_angstrom": 2.385, "share_of_its_oxygens_on_Si": 0.75, "share_of_its_oxygens_on_Hf": 0.25}, "Sn": {"effective_coordination_number": 4.77, "oxygen_bond_angstrom": 2.056, "share_of_its_oxygens_on_Si": 0.42, "share_of_its_oxygens_on_Hf": 0.65}}, "Si_O_Si_bridges": 40, "oxygens_on_one_Si": 17, "O_O_bonds": 0}, "structure_from_the_learned_potentials": {"cell_angstrom": [10.5, 10.5, 29.0], "elements": "Si O O Si Si Si Si O O Si Si O Si O O O O O O Si O O Si O O O O Si O Si O Si O O O O O O Si O O O Si O Si O Si Si O Si O Si Si O O Si O O O O O O O Si O Si O O O O O O O O O Hf Hf Hf O O O Hf O Hf O Hf O Hf Hf Hf O O O Hf O O Hf Hf O O Hf Hf O O O Hf O O Hf O O Hf O O O O O Hf Hf O O Hf O O Hf O O Hf Hf O O O O O O O O O O O Hf O O O Sn O O Sn Sn O Sn O O O O O O O Sn O Na Na O O Sn", "tags": "000110000011010101110110011001011111011101001111100011011110010010101010121212222212222122112112112121211122111211212122112212222111211211211122111111111111111111111", "positions_angstrom": [[0.76, 0.581, 5.915], [4.452, 4.374, 8.081], [8.65, 3.185, 6.804], [4.28, 2.158, 11.269], [1.625, 6.299, 10.991], [4.683, 7.5, 6.614], [5.706, 1.906, 6.007], [0.191, 9.733, 6.621], [2.17, 0.05, 5.262], [8.631, 1.666, 6.215], [5.743, 6.548, 10.445], [4.651, 7.748, 10.445], [9.533, 9.768, 7.764], [6.045, 6.924, 14.754], [4.379, 6.017, 6.001], [0.451, 5.203, 11.105], [1.183, 1.844, 6.84], [0.899, 1.55, 13.15], [6.919, 4.742, 13.528], [9.94, 4.103, 10.566], [5.341, 3.475, 5.743], [5.334, 9.758, 9.115], [8.464, 4.542, 13.056], [3.704, 10.429, 7.517], [3.813, 7.754, 7.97], [0.451, 1.606, 16.532], [0.921, 7.756, 10.639], [9.352, 4.511, 7.408], [2.787, 3.875, 6.104], [5.126, 7.216, 16.089], [4.206, 8.718, 5.624], [7.36, 9.542, 14.324], [10.413, 9.691, 9.117], [5.876, 2.332, 11.597], [8.535, 4.391, 11.376], [10.495, 2.603, 10.851], [7.197, 1.58, 5.464], [6.217, 6.663, 12.028], [3.419, 4.395, 9.448], [8.257, 0.466, 14.51], [8.646, 0.603, 7.457], [3.432, 3.473, 10.841], [1.56, 3.396, 7.051], [2.054, 3.38, 8.597], [4.08, 8.674, 9.281], [3.562, 7.361, 15.533], [1.12, 9.297, 10.155], [2.356, 0.924, 13.536], [2.67, 9.371, 9.689], [7.62, 7.162, 7.763], [9.89, 1.242, 5.222], [4.726, 0.668, 8.547], [5.839, 5.933, 13.456], [2.27, 4.652, 15.753], [8.622, 8.436, 7.76], [0.025, 1.265, 11.788], [6.986, 6.83, 9.298], [4.185, 1.409, 9.818], [5.071, 5.141, 10.194], [9.582, 4.357, 9.004], [0.354, 4.46, 6.772], [0.889, 10.477, 11.236], [4.675, 0.869, 5.287], [4.265, 4.461, 6.456], [5.778, 9.53, 14.812], [3.661, 10.243, 5.892], [2.563, 5.78, 9.763], [8.454, 5.859, 7.179], [2.338, 6.416, 12.417], [5.608, 1.663, 7.624], [6.761, 10.254, 12.724], [6.298, 7.531, 6.876], [7.789, 4.979, 19.154], [6.613, 1.562, 23.776], [5.847, 2.094, 14.482], [5.175, 1.561, 22.25], [2.373, 1.118, 17.108], [10.43, 5.056, 22.246], [6.287, 10.31, 21.964], [9.058, 5.055, 23.714], [3.761, 6.816, 21.771], [10.425, 1.56, 22.247], [7.959, 8.858, 15.819], [5.172, 8.562, 22.256], [3.759, 10.314, 21.768], [7.76, 10.309, 23.348], [9.019, 3.3, 21.763], [1.648, 6.778, 19.81], [7.763, 6.808, 23.349], [7.764, 3.305, 23.346], [0.388, 8.475, 20.123], [8.235, 8.41, 13.441], [3.802, 8.566, 23.728], [9.312, 3.28, 19.661], [5.062, 5.109, 20.21], [9.013, 6.81, 21.764], [0.568, 10.224, 19.225], [4.182, 9.333, 18.642], [1.361, 8.561, 23.775], [6.027, 10.249, 18.848], [2.51, 6.81, 23.353], [6.232, 1.755, 18.433], [6.296, 3.309, 21.955], [0.004, 1.584, 20.01], [2.337, 9.839, 13.903], [1.457, 4.514, 17.544], [1.046, 3.308, 21.955], [6.619, 5.056, 23.776], [1.869, 8.859, 15.59], [3.513, 9.875, 16.5], [10.385, 9.288, 15.214], [2.512, 3.308, 23.35], [4.966, 1.808, 20.089], [7.844, 7.53, 18.71], [1.039, 6.81, 21.962], [2.564, 5.085, 19.193], [1.037, 10.311, 21.962], [6.081, 6.314, 19.006], [2.508, 10.312, 23.352], [9.054, 8.56, 23.719], [5.382, 3.577, 18.208], [9.467, 7.369, 14.854], [3.803, 1.561, 23.725], [3.768, 3.307, 21.767], [3.974, 3.497, 19.56], [6.288, 6.811, 21.965], [1.366, 5.058, 23.776], [10.424, 8.561, 22.248], [5.179, 5.058, 22.252], [7.505, 0.803, 16.996], [8.715, 3.003, 13.503], [5.256, 8.007, 19.85], [9.01, 10.311, 21.762], [10.4, 5.204, 20.157], [4.557, 1.516, 17.077], [6.614, 8.56, 23.778], [10.05, 4.012, 17.868], [4.417, 5.214, 13.744], [1.361, 1.564, 23.777], [7.824, 2.153, 19.45], [7.419, 9.286, 17.77], [9.35, 9.966, 18.122], [3.807, 5.059, 23.72], [9.053, 1.555, 23.721], [8.093, 9.295, 11.465], [9.365, 5.742, 13.6], [8.971, 0.784, 11.879], [9.443, 0.368, 16.192], [9.238, 6.049, 18.323], [5.311, 5.976, 17.134], [4.844, 0.638, 15.346], [1.051, 7.103, 14.869], [2.459, 2.856, 18.164], [2.638, 0.243, 19.014], [2.955, 1.531, 14.96], [8.97, 6.365, 16.396], [5.536, 8.403, 17.152], [1.212, 9.803, 17.288], [2.629, 5.934, 14.299], [0.698, 6.483, 18.015], [6.728, 3.664, 9.891], [4.998, 3.861, 15.919], [2.842, 7.92, 18.827], [3.482, 1.303, 12.405], [7.238, 1.717, 13.095]]}, "structure_after_r2SCAN": {"cell_angstrom": [10.5, 10.5, 29.0], "elements": "Si O O Si Si Si Si O O Si Si O Si O O O O O O Si O O Si O O O O Si O Si O Si O O O O O O Si O O O Si O Si O Si Si O Si O Si Si O O Si O O O O O O O Si O Si O O O O O O O O O Hf Hf Hf O O O Hf O Hf O Hf O Hf Hf Hf O O O Hf O O Hf Hf O O Hf Hf O O O Hf O O Hf O O Hf O O O O O Hf Hf O O Hf O O Hf O O Hf Hf O O O O O O O O O O O Hf O O O Sn O O Sn Sn O Sn O O O O O O O Sn O Na Na O O Sn", "tags": "000110000011010101110110011001011111011101001111100011011110010010101010121212222212222122112112112121211122111211212122112212222111211211211122111111111111111111111", "positions_angstrom": [[0.76, 0.581, 5.915], [4.452, 4.374, 8.081], [8.65, 3.185, 6.804], [4.272, 2.198, 11.201], [1.607, 6.304, 10.891], [4.683, 7.5, 6.614], [5.706, 1.906, 6.007], [0.191, 9.733, 6.621], [2.17, 0.05, 5.262], [8.631, 1.666, 6.215], [5.766, 6.551, 10.407], [4.662, 7.737, 10.43], [9.533, 9.768, 7.764], [6.06, 6.928, 14.66], [4.379, 6.017, 6.001], [0.467, 5.183, 11.096], [1.183, 1.844, 6.84], [0.855, 1.56, 13.091], [6.891, 4.722, 13.472], [9.95, 4.088, 10.55], [5.341, 3.475, 5.743], [5.328, 9.771, 9.139], [8.437, 4.512, 13.006], [3.704, 10.429, 7.517], [3.813, 7.754, 7.97], [0.417, 1.578, 16.315], [0.865, 7.736, 10.538], [9.352, 4.511, 7.408], [2.787, 3.875, 6.104], [5.116, 7.204, 15.975], [4.206, 8.718, 5.624], [7.32, 9.522, 14.123], [10.418, 9.734, 9.106], [5.878, 2.347, 11.489], [8.531, 4.347, 11.34], [10.522, 2.589, 10.786], [7.197, 1.58, 5.464], [6.286, 6.692, 11.969], [3.351, 4.365, 9.382], [8.235, 0.436, 14.31], [8.646, 0.603, 7.457], [3.42, 3.519, 10.814], [1.56, 3.396, 7.051], [2.054, 3.38, 8.597], [4.081, 8.672, 9.28], [3.557, 7.353, 15.409], [1.111, 9.288, 10.126], [2.327, 0.953, 13.423], [2.668, 9.354, 9.699], [7.62, 7.162, 7.763], [9.89, 1.242, 5.222], [4.726, 0.668, 8.547], [5.854, 5.95, 13.354], [2.233, 4.615, 15.51], [8.622, 8.436, 7.76], [0.0, 1.252, 11.714], [7.01, 6.836, 9.286], [4.126, 1.435, 9.773], [5.118, 5.137, 10.179], [9.582, 4.357, 9.004], [0.354, 4.46, 6.772], [0.875, 10.444, 11.237], [4.675, 0.869, 5.287], [4.265, 4.461, 6.456], [5.757, 9.517, 14.686], [3.661, 10.243, 5.892], [2.545, 5.778, 9.673], [8.454, 5.859, 7.179], [2.371, 6.495, 12.284], [5.608, 1.663, 7.624], [6.708, 10.242, 12.568], [6.298, 7.531, 6.876], [7.763, 5.037, 18.911], [6.635, 1.542, 23.465], [5.843, 2.074, 14.337], [5.197, 1.541, 21.939], [2.304, 1.151, 16.895], [10.452, 5.036, 21.935], [6.309, 10.29, 21.652], [9.08, 5.035, 23.403], [3.783, 6.796, 21.46], [10.447, 1.54, 21.936], [7.956, 8.844, 15.611], [5.194, 8.542, 21.945], [3.781, 10.294, 21.457], [7.782, 10.289, 23.037], [9.041, 3.28, 21.452], [1.748, 6.803, 19.549], [7.785, 6.788, 23.037], [7.785, 3.285, 23.035], [0.388, 8.431, 19.836], [8.239, 8.417, 13.249], [3.823, 8.546, 23.417], [9.339, 3.286, 19.368], [5.104, 5.044, 19.854], [9.035, 6.79, 21.452], [0.519, 10.221, 19.039], [4.195, 9.454, 18.49], [1.383, 8.541, 23.464], [6.095, 10.245, 18.651], [2.532, 6.79, 23.042], [6.292, 1.721, 18.204], [6.318, 3.289, 21.644], [-0.001, 1.604, 19.73], [2.366, 9.872, 13.794], [1.431, 4.549, 17.3], [1.068, 3.288, 21.644], [6.64, 5.036, 23.465], [1.879, 8.828, 15.423], [3.505, 9.911, 16.358], [10.409, 9.305, 15.061], [2.534, 3.288, 23.038], [4.94, 1.77, 19.788], [7.894, 7.598, 18.575], [1.061, 6.79, 21.651], [2.578, 5.076, 18.963], [1.059, 10.291, 21.651], [6.132, 6.407, 18.839], [2.53, 10.292, 23.041], [9.075, 8.54, 23.407], [5.302, 3.467, 17.811], [9.451, 7.378, 14.688], [3.825, 1.541, 23.413], [3.79, 3.287, 21.456], [3.932, 3.463, 19.276], [6.31, 6.791, 21.653], [1.388, 5.038, 23.464], [10.446, 8.541, 21.937], [5.201, 5.038, 21.94], [7.518, 0.811, 16.777], [8.684, 2.982, 13.478], [5.25, 8.112, 19.719], [9.031, 10.291, 21.45], [10.401, 5.198, 19.85], [4.54, 1.422, 16.956], [6.635, 8.54, 23.467], [10.04, 4.011, 17.578], [4.42, 5.247, 13.613], [1.382, 1.544, 23.466], [7.802, 2.21, 19.257], [7.448, 9.271, 17.551], [9.369, 9.98, 17.877], [3.829, 5.039, 23.409], [9.075, 1.535, 23.41], [8.04, 9.299, 11.285], [9.341, 5.717, 13.522], [8.933, 0.805, 11.743], [9.405, 0.372, 15.952], [9.281, 6.102, 18.177], [5.324, 5.965, 17.014], [4.804, 0.634, 15.131], [1.044, 7.107, 14.696], [2.421, 2.87, 17.916], [2.561, 0.27, 18.81], [2.935, 1.574, 14.843], [8.978, 6.425, 16.265], [5.536, 8.381, 17.049], [1.235, 9.759, 17.125], [2.623, 5.941, 14.13], [0.762, 6.505, 17.773], [6.747, 3.683, 9.771], [5.18, 3.947, 15.546], [2.938, 7.958, 18.589], [3.473, 1.344, 12.337], [7.242, 1.704, 12.935]]}, "run_times": ["melt and quench of 2 cells with the learned potential PET-MAD, 64 runs (165 atoms): 2,116 to 9,102 s each on 4 vCPUs (AMD EPYC, Intel Xeon).", "r²SCAN relaxation, 128 runs (165 atoms): 138 to 1,027 s each on 16 vCPUs (AMD EPYC, Intel Xeon).", "HSE06 single point, 4 runs (165 atoms): 750 to 912 s each on 16 vCPUs (Intel Xeon)."]}